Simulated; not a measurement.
{"fragment": "AlCpI2", "formula": "AlC5H5I2", "abbreviations": {"Cp": "cyclopentadienyl, C5H5"}, "face": "IrAl(110)", "about": "Part of a network of reactions for the thermal atomic layer deposition of IrAl on itself. The slab was cut from the crystal at rev-vdW-DF2's lattice (a = 3.006 Å), and is 6.5 Å thick, with its lowest 50% of atoms held and Al and Ir outermost. In rev-vdW-DF2 it had the lowest surface energy, by only 1 to 3%, of 8 endings of 5 low-index faces that aren't polar, each in its smallest cell, at chemical potentials midway between those of the film's equilibria with its two neighbouring solids. In rev-vdW-DF2's tests of this slab with Cl, CO and an adatom, a finer k-mesh than the energies' moved an energy of adsorption by up to 0.04 eV (2.2%), a wider cell (where the site was the same) by 0.02 eV (1.0%), and more held layers by 0.08 eV (4.1%), where the percentages are of those energies' mean size.", "method": "Plane-wave PAW DFT. rev-vdW-DF2 made the structures and vibrations, from starts that learned potentials proposed, and r²SCAN+rVV10, optB88-vdW and RPBE are single points on those structures. optB88-vdW is close kin to rev-vdW-DF2, so their agreement shows little, and RPBE has no dispersion, so it binds large fragments too weakly. A star marks what is adsorbed. Each fragment is alone in its cell on a clean face, where a film that grows is crowded and rough. Energies are electronic, with no zero-point energy unless they say so. The slab is Al32Ir32, with its lowest 32 atoms held, in a cell of 1.02 nm² by 22.5 Å, with a dipole correction. Its k-mesh is 2×2 shifted for structures and 3×3 for energies, which are extrapolated from a Gaussian smearing of 0.2 eV. Each energy had a search for lower electronic states. rev-vdW-DF2's also tested for a magnet, and the other methods have spin only where it found one. Free molecules and solids were relaxed in rev-vdW-DF2 too, in cells and meshes of their own, and each method has one cutoff for them and the slab. Atoms count as bonded within 1.22 times the sum of their covalent radii plus 0.1 Å, and hollows of different stacking aren't told apart. Wavenumbers are with the slab held still, so by the reduced mass the stretch of a bond to one of its atoms is too low, by up to about half where that atom is much the lighter.", "search": "The learned potential PET-MAD relaxed 112 starts, which were made by docking it at random sites. It then tried 96 changes to the lowest. Another learned potential relaxed 144 more starts. DFT relaxed 3 of the proposed structures.", "known_errors": ["Against 9 binding energies of H, O and small molecules on Ru, Rh and Ir, derived from measurements, the mean absolute error was 0.33 eV (29% of the mean size) in rev-vdW-DF2, 0.49 (43%) in r²SCAN+rVV10, 0.33 (29%) in optB88-vdW and 0.29 (25%) in RPBE. In rev-vdW-DF2, all of them were too strong. RPBE's error is mostly that of NH₃ and two alkanes, which it binds too weakly or not at all. In rev-vdW-DF2, 7 differences between them of over 0.2 eV (0.61 on average) were 25% off, and 100% had the right sign. So rev-vdW-DF2 missed our pass mark (0.2 eV and 25%, with differences under 50% off and 85% right in sign). Trends between faces are barely tested. No measured case had a halogen, a precursor or a large ligand, or was on Mo or a compound.", "In all 26 whole reactions that were checked against tabulated enthalpies (of metal halides, carbonyls and RuO₄), all four methods put the way from the gaseous precursor to the film too far uphill, by a mean 1.6 to 1.9 eV a molecule (47% to 57% of the mean size). Their spread doesn't show this error, and how it's shared among the steps is unknown.", "A random 75 early fragments were searched again, about three times as hard and from another seed. In rev-vdW-DF2 that found a state over 0.1 eV lower (3% of a mean formation energy) in 6 of them, by at most 0.8 eV. The larger ones among them had had about 50 to 65 starts on PET-MAD, where later ones have 112."], "first_starts_that_became_something_else_on_PET-MAD": {"Al(Cp)* + 2 I*": 71, "AlCpI* + I*": 3, "Al([CH]1[CH][CH]2[CH][CH]12)I* + I*": 1}, "adsorption_energy_eV": {"reaction": "AlCpI2(g) → AlCpI2*", "rev-vdW-DF2": -3.65, "r²SCAN+rVV10": -4.1, "optB88-vdW": -3.42, "RPBE": -1.67, "range": "2.43 eV, 76% of their mean size (0.68 eV without RPBE)", "signs": "agree"}, "formation_energy_eV": {"reaction": "Al(solid) + 5 CH4(g) + 2 HI(g) → AlCpI2* + 8.5 H2(g)", "rev-vdW-DF2": 0.23, "r²SCAN+rVV10": 0.34, "optB88-vdW": 0.26, "RPBE": 2.94, "range": "2.71 eV, 288% of their mean size (0.11 eV without RPBE)", "signs": "agree"}, "desorption": {"about": "Whole, by detailed balance with an ideal gas, assuming that every collision sticks with no barrier, on 15 sites a nm². It may react sooner. The adsorbate's atoms vibrate harmonically on a rigid slab, with imaginary modes and those under 50 cm⁻¹ raised to that, which understates the entropy of what is loosely bound.", "°C": [200, 300, 400], "rev-vdW-DF2_zero_point_change_on_adsorbing_eV": -0.01, "free_energy_of_adsorption_at_10_Pa_eV": {"rev-vdW-DF2": [-2.09, -1.77, -1.45], "r²SCAN+rVV10": [-2.54, -2.22, -1.9], "optB88-vdW": [-1.87, -1.54, -1.22], "RPBE": [-0.12, 0.21, 0.53]}, "log10_rate_constant_per_s": {"rev-vdW-DF2": [-18.7, -12.0, -7.3], "r²SCAN+rVV10": [-23.5, -15.9, -10.6], "optB88-vdW": [-16.3, -10.0, -5.6], "RPBE": [2.4, 5.4, 7.5], "range": [25.9, 21.3, 18.1], "range_without_RPBE": [7.2, 5.9, 5.0]}}, "in_rev-vdW-DF2": {"bonded": "Al to 1 Al and 1 Ir; C to 1 Ir (×4); C to 1 Al; I to 1 Ir", "bonds_to_the_slab_Å": {"Al1–Ir(s)": [2.44], "Al1–Al(s)": [2.71], "C2–Ir(s)": [2.21], "C4–Ir(s)": [2.24], "C6–Ir(s)": [2.21], "C8–Ir(s)": [2.24], "C10–Al(s)": [2.43], "I12–Ir(s)": [2.79]}, "own_bonds_Å": {"C2–C4": 1.45, "C4–C6": 1.5, "C6–C8": 1.45, "Al1–C10": 2.12, "C2–C10": 1.51, "C8–C10": 1.53, "Al1–I12": 2.75, "Al1–I13": 2.55}, "bader_charge_e": -0.12, "bader_charges_e": {"Al1": 2.05, "C2": -0.12, "C4": -0.18, "C6": -0.15, "C8": -0.14, "C10": -0.69, "I12": -0.44, "I13": -0.72}, "work_function_eV": {"clean": 5.22, "with_it": 4.99}, "d_band_centre_of_the_bonded_atoms_when_clean_eV": -1.69, "largest_move_of_a_slab_atom_Å": 0.16, "wavenumbers_cm-1": "19 32 41 56 92 106 152 167 211 261 281 317 372 381 410 558 584 738 753 860 870 872 915 933 962 978 1008 1035 1039 1146 1213 1248 1298 1320 2840 3050 3055 3064 3071", "poses_and_their_eV_above_it_on_the_structures_mesh": [["Al to 1 Al and 1 Ir; C to 1 Ir (×4); C to 1 Al; I to 1 Ir", 0.0], ["Al to 2 Al and 1 Ir; C to 1 Ir (×2); I to 1 Ir (×2)", 0.41]], "structure_Å": "Al1 0.00 0.00 2.05; C2 -2.78 1.29 2.01; H3 -3.21 0.41 2.48; C4 -3.55 2.51 1.91; H5 -4.54 2.61 2.35; C6 -2.59 3.67 1.92; H7 -2.86 4.60 2.43; C8 -1.25 3.13 1.97; H9 -0.45 3.70 2.44; C10 -1.33 1.63 2.28; H11 -1.15 1.56 3.37; I12 2.20 1.55 2.58; I13 -0.38 -1.45 4.11; Al(s) -0.79 1.47 -0.08; Ir(s) 0.07 -0.96 -0.19; Ir(s) -3.41 1.52 -0.10; Ir(s) -1.69 3.88 -0.09; Ir(s) 1.82 1.54 -0.18"}, "doubts": ["Some of these results are doubtful; see the notes after them."], "notes_on_the_results": {"doubts": ["It has a ring that lies on the slab, and holds its Al by only one carbon, so it's well on the way to splitting.", "In DFT 1 of its 3 starts didn't stay whole, and the lowest of those became AlCpI* + I*, so this minimum may be a high and short-lived one, whose energy is no guide to how strongly the face binds it."]}, "run_times": ["a search for a fragment's poses with the learned potential PET-MAD (77 atoms): 611 s on 16 vCPUs (AMD EPYC).", "relaxations with a learned potential, and not DFT (77 atoms): 31 s on one shared H100.", "rev-vdW-DF2 relaxation of a slab, 4 runs (64 to 77 atoms): 18 to 299 s each on 16 vCPUs (AMD EPYC, Intel Xeon).", "rev-vdW-DF2 single point on a slab, with a search for lower electronic states, 3 runs (64 to 77 atoms): 18 to 810 s each on 16 vCPUs (AMD EPYC, Intel Xeon).", "r²SCAN+rVV10 single point on a slab, with a search for lower electronic states, 2 runs (64 to 77 atoms): 67 to 344 s each on 16 vCPUs (AMD EPYC, Intel Xeon).", "optB88-vdW single point on a slab, with a search for lower electronic states, 2 runs (64 to 77 atoms): 24 to 104 s each on 16 vCPUs (AMD EPYC, Intel Xeon).", "RPBE single point on a slab, with a search for lower electronic states, 2 runs (64 to 77 atoms): 18 to 36 s each on 16 vCPUs (AMD EPYC, Intel Xeon).", "rev-vdW-DF2 force constants of an adsorbate by finite differences in the DFT code, 3 runs (77 atoms): 277 to 761 s each on 16 vCPUs (AMD EPYC, Intel Xeon)."]}